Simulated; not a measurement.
{"formula": "C11H12N4O7S", "space_group": "P1", "property": "refractive index and optical absorption", "method": {"name": "r²SCAN+rVV10 by independent particles, moved to HSE06's gap, without excitons, local fields, phonons or spin–orbit coupling", "program": "dft", "known_error": "In our tests on three crystals of molecules or rare-gas atoms the refractive index was 6 to 9% too high, partly because their relaxed cells are denser than the measured ones."}, "notes": ["Local fields, which are strong in a molecule or a molecular ion, would lower the index most along its bonds, and can halve the birefringence, though they hardly changed a carbonate's.", "The onsets rest on HSE06's gap, which is too narrow in such crystals, and leave out excitons, which lower a real edge and so take back much of that error, or reverse it. In our two tests, that gap lay 0.3 and 0.4 eV above the measured edge of absorption.", "Coordinates of k are in the reciprocal axes of the conventional cell."], "caution": "The crystal's structure or ground state is in some doubt; see the notes after the results.", "structure": {"cell": {"a": 5.894, "b": 8.196, "c": 14.318, "alpha": 79.65, "beta": 88.91, "gamma": 82.95}, "sites": [["C", "1a", 0, 0, 0], ["C", "1a", -0.0206, 0.5896, 0.4143], ["C", "1a", 0.0029, 0.52, 0.5201], ["C", "1a", 0.0744, 0.0239, 0.1612], ["C", "1a", 0.0821, 0.4463, 0.3634], ["C", "1a", 0.1122, 0.5061, 0.2603], ["C", "1a", 0.1315, 0.0497, 0.0645], ["C", "1a", 0.3157, 0.3802, 0.4101], ["C", "1a", 0.5253, 0.8284, 0.6496], ["C", "1a", 0.572, 0.9025, 0.5461], ["C", "1a", 0.5713, 0.8984, 0.8117], ["C", "1a", 0.5913, 0.9559, 0.7083], ["C", "1a", 0.5885, 0.3376, 0.0019], ["C", "1a", 0.6477, 0.3654, 0.9056], ["C", "1a", 0.718, 0.3862, 0.0674], ["C", "1a", 0.7641, 0.8811, 0.1288], ["C", "1a", 0.808, 0.9151, 0.029], ["C", "1a", 0.8267, 1.0011, 0.6754], ["C", "1a", 0.8298, 0.4505, 0.8743], ["C", "1a", 0.8928, 0.9393, 0.1935], ["C", "1a", 0.9104, 0.4713, 0.0396], ["C", "1a", 0.9573, 0.5066, 0.9401], ["H", "1a", -0.0306, 0.3484, 0.3744], ["H", "1a", -0.0037, 0.6154, 0.5645], ["H", "1a", 0.0408, 0.0242, 0.9253], ["H", "1a", 0.0788, 0.8047, 0.4263], ["H", "1a", 0.1685, 0.5821, 0.0876], ["H", "1a", 0.242, 0.5896, 0.2387], ["H", "1a", 0.2802, 0.1091, 0.0402], ["H", "1a", 0.3435, 0.8139, 0.658], ["H", "1a", 0.3702, 0.2503, 0.4058], ["H", "1a", 0.4476, 0.4579, 0.382], ["H", "1a", 0.4311, 0.9953, 0.5168], ["H", "1a", 0.4163, 0.8441, 0.837], ["H", "1a", 0.439, 0.2783, 0.0252], ["H", "1a", 0.4664, 0.0678, 0.6899], ["H", "1a", 0.5408, 0.81, 0.9845], ["H", "1a", 0.6067, 0.8075, 0.5016], ["H", "1a", 0.5966, 0.5897, 0.6542], ["H", "1a", 0.6747, 0.3619, 0.1417], ["H", "1a", 0.7981, 0.624, 0.3951], ["H", "1a", 0.8642, 0.1212, 0.6893], ["H", "1a", 0.8722, 0.4776, 0.7999], ["H", "1a", 0.8527, 0.9147, 0.2682], ["H", "1a", 0.8771, 0.434, 0.543], ["H", "1a", 0.962, 0.9022, 0.7035], ["O", "1a", 0.0246, 0.9149, 0.5213], ["O", "1a", 0.1085, 0.7233, 0.3843], ["O", "1a", 0.1452, 0.0752, 0.3101], ["O", "1a", 0.1768, 0.6239, 0.8173], ["O", "1a", 0.247, 0.6607, 0.9596], ["O", "1a", 0.2578, 0.2378, 0.5911], ["O", "1a", 0.3447, 0.2378, 0.8685], ["O", "1a", 0.3821, 0.1482, 0.1967], ["O", "1a", 0.4474, 0.4984, 0.5597], ["O", "1a", 0.473, 0.7263, 0.1118], ["O", "1a", 0.5523, 0.7608, 0.2535], ["O", "1a", 0.5799, 0.318, 0.7559], ["O", "1a", 0.6621, 0.6747, 0.6807], ["O", "1a", 0.767, 0.1824, 0.4999], ["N", "1a", -0.0104, 0.4576, 0.2004], ["N", "1a", 0.0359, 0.5144, 0.107], ["N", "1a", 0.1368, 0.6019, 0.9027], ["N", "1a", 0.2088, 0.0858, 0.2276], ["N", "1a", 0.5157, 0.304, 0.8385], ["N", "1a", 0.5868, 0.7846, 0.1677], ["N", "1a", 0.678, 0.8719, 0.9632], ["N", "1a", 0.725, 0.9196, 0.8688], ["S", "1a", 0.2789, 0.3994, 0.5332], ["S", "1a", 0.8188, 0.0119, 0.5491]], "relaxed_in": "r²SCAN+rVV10", "starting_structure": "a measured one from the Crystallography Open Database"}, "values": {"refractive_index_at_long_wavelengths": 1.87, "electronic_permittivity": 3.49, "refractive_index_at_589_nm": 2.03, "refractive_index_at_589_nm_by_polarisation": {"at 39° from b": 1.56, "at 45° from a": 2.05, "at 31° from c": 2.39}, "birefringence_at_long_wavelengths": 0.589, "birefringence_at_589_nm": 0.836, "abbe_number": null, "onset_of_direct_absorption_at_1_per_μm_eV": 2.65, "onset_above_band_gap_eV": 0.08, "onset_of_direct_absorption_at_10_per_μm_eV": 2.84, "direct_absorption_at_589_nm_per_μm": 0, "efficiency_of_an_ideal_solar_cell_0.5_μm_thick_by_direct_absorption_percent": 9.1}, "ground_state": {"method": "r²SCAN+rVV10", "program": "dft", "energy_above_hull_meV_per_atom": 439, "magnetic_order": "none"}, "notes_on_the_results": {"notes": ["Every transition is moved up by 0.72 eV, which makes the least direct gap 2.61 eV, as in HSE06. The band gap in HSE06 is 2.57 eV, and without phonons nothing is absorbed between the two.", "The transition across r²SCAN+rVV10's least direct gap, at the zone-boundary point k = (0.5, 0.5, 0.5), is forbidden or nearly so: its Kane energy 2|p|²/m is under 0.01 eV. The first transition at that point whose mean Kane energy is 1 eV or more lies 0.77 eV higher.", "Some polarisation reaches 1 per μm at 2.62 eV, and at 3.33 eV all of them do, a spread of 0.71 eV. The first polarisation lies at 35° from c and the last at 30° from b, 50° apart.", "Up to 10 eV, the mean ε₂, smoothed by 0.1 eV, has 5 peaks, of which the lowest in energy and the most prominent are 4.8 at 3.1 eV, 2.6 at 5.4 eV, 1.3 at 6.4 eV and 1.1 at 7.6 eV.", "The mean index rises by 0.2557 from 656 to 486 nm, for an Abbe number of 4.0, which doesn't count, since the crystal absorbs at or near those wavelengths.", "Sunlight (AM1.5G) offers 5.3 mA/cm² above the band gap of 2.57 eV, of which a film 500 nm thick on a mirror, with no reflection at its front, absorbs 4.4. With only the radiative loss of a perfect absorber with that gap, a film's efficiency would be 9.1%.", "The remaining notes are on the crystal's structure and ground state.", "Its volume ends 5% smaller than in the measured structure from which it began. The calculation leaves out thermal and zero-point expansion.", "In our tests on crystals of molecules, so narrow a gap in r²SCAN+rVV10 was typically 25 to 40% narrower than HSE06's, which may itself be too narrow."]}, "run_times": {"this_property": ["HSE06 single point with band energies (70 atoms, 18 k-points, bands at 6 k-points): 2.2 min on 32 vCPUs (Intel Xeon).", "r²SCAN+rVV10 single point with independent-particle optics (70 atoms, 24 k-points, 12-point k-mesh for the optics, 290 bands, k·p interpolation between the k-points): 67 s on 16 vCPUs (Intel Xeon).", "r²SCAN+rVV10 single point with independent-particle optics (70 atoms, 24 k-points, 1 k-point for the optics, 90 empty bands): 95 s on 16 vCPUs (Intel Xeon).", "Together these used 1.9 vCPU-hours."]}}